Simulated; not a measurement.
{"formula": "C6H8N2O2", "space_group": "P2_1/c", "property": "refractive index and optical absorption", "method": {"name": "r²SCAN+rVV10 by independent particles, moved to HSE06's gap, without excitons, local fields, phonons or spin–orbit coupling", "program": "dft", "known_error": "In our tests on three crystals of molecules or rare-gas atoms the refractive index was 6 to 9% too high, partly because their relaxed cells are denser than the measured ones."}, "notes": ["Local fields, which are strong in a molecule or a molecular ion, would lower the index most along its bonds, and can halve the birefringence, though they hardly changed a carbonate's.", "The onsets rest on HSE06's gap, which is too narrow in such crystals, and leave out excitons, which lower a real edge and so take back much of that error, or reverse it. In our two tests, that gap lay 0.3 and 0.4 eV above the measured edge of absorption.", "Coordinates of k are in the reciprocal axes of the conventional cell.", "The remaining notes are on the crystal's structure and ground state.", "In a crystal of molecules, the gap in r²SCAN+rVV10 was typically 35 to 45% narrower than by G₀W₀ in our tests."], "caution": "The crystal's structure or ground state is in some doubt; see the notes after the results.", "structure": {"cell": {"a": 3.888, "b": 8.848, "c": 8.866, "beta": 101.55}, "sites": [["C", "4e", 0.0715, 0.1523, 0.0071], ["C", "4e", 0.1512, 0.1845, 0.521], ["C", "4e", 0.1836, 0.5924, 0.607], ["H", "4e", 0.0151, 0.6234, 0.0725], ["H", "4e", 0.1099, 0.142, 0.6319], ["H", "4e", 0.3402, 0.6637, 0.694], ["H", "4e", 0.4258, 0.1627, 0.5173], ["O", "4e", 0.4962, 0.6099, 0.2777], ["N", "4e", 0.2592, 0.0575, 0.1154]], "relaxed_in": "r²SCAN+rVV10", "starting_structure": "a measured one from the Crystallography Open Database"}, "values": {"refractive_index_at_long_wavelengths": 1.89, "electronic_permittivity": 3.67, "refractive_index_at_589_nm": 2.02, "refractive_index_at_589_nm_by_polarisation": {"at 39° from c": 1.54, "along b": 2.01, "at 51° from a": 2.51}, "birefringence_at_long_wavelengths": 0.727, "birefringence_at_589_nm": 0.971, "abbe_number": 7.4, "onset_of_direct_absorption_at_1_per_μm_eV": 3.2, "onset_above_band_gap_eV": 0.11, "onset_of_direct_absorption_at_10_per_μm_eV": 3.21, "direct_absorption_at_589_nm_per_μm": 0, "efficiency_of_an_ideal_solar_cell_0.5_μm_thick_by_direct_absorption_percent": 2.7}, "ground_state": {"method": "r²SCAN+rVV10", "program": "dft", "energy_above_hull_meV_per_atom": 370, "magnetic_order": "none"}, "notes_on_the_results": {"notes": ["Every transition is moved up by 0.74 eV, which makes the least direct gap 3.20 eV, as in HSE06. The band gap in HSE06 is 3.08 eV, and without phonons nothing is absorbed between the two.", "The transition across r²SCAN+rVV10's least direct gap, at a point near k = (0.47, 0, −0.33), is weak: its Kane energy 2|p|²/m is 0.98 eV, as a mean over polarisations. The first transition at that point whose mean Kane energy is 1 eV or more lies 0.09 eV higher. But absorption is strong just above that gap, so the transition across the least direct gap doesn't describe the edge.", "Some polarisation reaches 1 per μm at 3.20 eV, and at 4.40 eV all of them do, a spread of 1.20 eV. The first polarisation lies at 45° from a and the last at 29° from a, 74° apart. In between, the strongest absorption falls back to 1.9 per μm, at 4.12 eV.", "Up to 10 eV, the mean ε₂, smoothed by 0.1 eV, has peaks of 6.0 at 3.4 eV, 2.4 at 4.5 eV, 2.9 at 5.8 eV and 1.2 at 9.1 eV.", "The mean indices, the absorption, its onsets and the efficiency are from n and k averaged over the three principal polarisations, whose permittivities are the eigenvalues of the complex tensor. The electronic permittivity is the mean of those eigenvalues in the static limit, and so needn't be the mean index squared.", "Sunlight (AM1.5G) offers 1.4 mA/cm² above the band gap of 3.08 eV, of which a film 500 nm thick on a mirror, with no reflection at its front, absorbs 1.1 by direct transitions. With only the radiative loss of a perfect absorber with that gap, a film's efficiency would be 2.7%.", "At photon energies where a polarisation has a negative ε₁ and an ε₂ under 0.05, it reflects light and hardly absorbs it, so its k counts as zero in the absorption, the onsets and the efficiency.", "The remaining notes are on the crystal's structure and ground state.", "Another structure of this formula, a measured one (COD 7052009) in space group P-1, made of separate C₆H₈O₂N₂ molecules whose atoms are bonded differently, lies 255 meV per atom below the crystal."]}, "run_times": {"this_property": ["HSE06 single point with band energies (36 atoms, 45 k-points, bands at 9 k-points): 22 s on 16 vCPUs (AMD EPYC).", "r²SCAN+rVV10 single point with independent-particle optics (36 atoms, 56 k-points, 133 bands, k·p interpolation between the k-points): 18 s on 16 vCPUs (AMD EPYC).", "r²SCAN+rVV10 single point with independent-particle optics (36 atoms, 56 k-points, 1 k-point for the optics, 46 empty bands): 14 s on 16 vCPUs (AMD EPYC).", "Together these used 14 vCPU-minutes."]}}